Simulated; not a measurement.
{"formula": "Dy2Ni2Sn", "space_group": "P4/mbm", "property": "electric field gradients and quadrupole couplings", "method": {"name": "r²SCAN", "program": "our DFT code", "known_error": "In our tests on 74 crystals, 83 quadrupole couplings of various elements lay typically 10% from the measured ones, and within 25% four times in five, though small ones can be far off."}, "notes": ["The gradients are for atoms at rest. Vzz is the tensor's principal value of largest size. A coupling is the size of eQVzz/h, for the isotope's tabulated quadrupole moment Q (Stone, IAEA, INDC(NDS)-0833, 2021).", "Spin–orbit coupling is left out, which can move the gradients at and beside Sn. In our tests it moved some heavy elements' by next to nothing, and Bi's in Bi₂Se₃ by over half.", "The gradient at Ni is less sure than the known error says. In our repeats of gradients over 0.3 × 10²¹ V/m² that passed our other checks, our DFT code's and VASP's sizes differed by over a quarter at 17 of 48 sites of Ni and 12 of 44 of Ir, against 4% of all others.", "In our tests on five metals of lanthanides with 4f in the core, each relaxed in both codes, our DFT code's and VASP's gradients at atoms other than the lanthanide and Pt differed by up to a quarter, and small ones and their asymmetries by more.", "Any hyperfine field from the 4f moments of Dy is left out.", "The remaining notes are on the crystal's structure and ground state.", "A real form can lie above another if it is made at high pressure or temperature. DFT can also misrank two forms, as r²SCAN puts rutile above anatase, and hcp Co above bcc.", "Dy is calculated as trivalent, with its 4f electrons held in the core, so their moment and levels are left out. Its PAW file is pslibrary's, regenerated with an added f projector that was set by agreement with VASP.", "The ground state's values with spin–orbit coupling are our DFT code's without it, plus the changes that VASP finds in r²SCAN, since our DFT code can't add it with our PAW files that hold 4f electrons in the core."], "caution": "Some of these results are doubtful; see the notes after them.", "values": {"sites": {"Dy": {"Vzz_1e21_V_per_m2": null}, "Ni": {"Vzz_1e21_V_per_m2": 8.07, "asymmetry": 0.25, "Vzz_axis": "along c", "isotope": "61Ni", "quadrupole_coupling_size_MHz": 31.6, "highest_NQR_line_MHz": 16.0}, "Sn": {"Vzz_1e21_V_per_m2": 10.0, "asymmetry": 0.0}}}, "structure": {"cell": {"a": 7.302, "c": 3.65}, "sites": [["Dy", "4g", 0.1749, 0.6749, 0], ["Ni", "4h", 0.3804, 0.8804, 0.5], ["Sn", "2b", 0, 0, 0.5]], "relaxed_in": "r²SCAN", "starting_structure": "a calculated one from the Materials Project"}, "ground_state": {"method": "r²SCAN", "program": "our DFT code", "energy_above_hull_meV_per_atom": 20, "magnetic_order_without_4f_moments": "none"}, "notes_on_the_results": {"notes": ["In 10²¹ V/m², Vzz comes out as +8.62 (asymmetry 0.00) at Dy. That isn't given as a value, since the 4f electrons are frozen as a round shell, which leaves out their own gradient.", "By Löwdin's projections, Ni's d orbitals hold 8.92 electrons, and dxy + dx²−y² − (dxz + dyz)/2 − dz² is +0.08, with z along the axis of Vzz. These counts move charge from anions to cations, so they compare only between sites with like neighbours, and to about 0.03 electron. A positive imbalance makes Vzz more positive, but uneven p orbitals, which aren't counted, often outweigh it.", "At Sn, a coarser mesh of k-points may change the gradient by up to a quarter, or by 0.04 × 10²¹ V/m² where it is small.", "The remaining notes are on the crystal's structure and ground state.", "The crystal lies 20 meV per atom above another structure of this formula, one built by analogy with a form of Dy₂Ni₂In, in space group Cmmm."]}, "run_times": {"this_property": ["Our DFT code, r²SCAN single point with electric field gradients, 2 runs (10 atoms): 17 s (980 k-points) and 18 s (1,920 k-points) on 16 vCPUs (AMD EPYC).", "Our DFT code, r²SCAN single point (10 atoms, 448 k-points): 37 s on 4 vCPUs (AMD EPYC).", "Together these used 12 vCPU-minutes."]}}